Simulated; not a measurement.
{"formula": "MgPdPt2O6", "space_group": "Cmmm", "property": "refractive index and optical absorption", "method": {"name": "r²SCAN by independent particles, moved to HSE06's gap, without excitons, local fields, phonons or spin–orbit coupling", "program": "dft", "known_error": "In our tests on 54 crystals with direct gaps over 1.2 eV, it missed the refractive index measured below the gap by 3% on average, while Abbe numbers were about a quarter too high, and absorption near the edge was often only half the measured."}, "notes": ["The onsets share the error of HSE06's gap. We have no test on such crystals, and in our tests on nine compounds of Pd, Pt or Ir without moments, none an oxide, fluoride or chloride, HSE06 missed the measured gap by 0.3 eV on average, either way.", "Coordinates of k are in the reciprocal axes of the conventional cell."], "caution": "Some of these results are doubtful; see the notes after them.", "structure": {"cell": {"a": 7.079, "b": 9.92, "c": 3.17}, "sites": [["Mg", "2a", 0, 0, 0], ["Pd", "2b", 0.5, 0, 0], ["Pt", "4f", 0.25, 0.25, 0.5], ["O", "4j", 0, 0.1482, 0.5], ["O", "8p", 0.2125, 0.3723, 0]], "relaxed_in": "r²SCAN", "starting_structure": "a calculated one from the Open Quantum Materials Database"}, "values": {"refractive_index_at_long_wavelengths": 2.7, "electronic_permittivity": 7.3, "refractive_index_at_589_nm": 2.94, "refractive_index_at_589_nm_by_polarisation": {"along a": 2.83, "along b": 2.87, "along c": 3.12}, "birefringence_at_long_wavelengths": 0.136, "birefringence_at_589_nm": 0.288, "abbe_number": null, "onset_of_direct_absorption_at_1_per_μm_eV": 2.44, "onset_above_band_gap_eV": 0.27, "onset_of_direct_absorption_at_10_per_μm_eV": 2.73, "direct_absorption_at_589_nm_per_μm": 0, "efficiency_of_an_ideal_solar_cell_0.5_μm_thick_by_direct_absorption_percent": 12.3}, "ground_state": {"method": "r²SCAN", "program": "dft", "energy_above_hull_meV_per_atom": 0, "magnetic_order": "none"}, "notes_on_the_results": {"notes": ["Every transition is moved up by 1.17 eV, which makes the least direct gap 2.17 eV, as in HSE06. That is also its band gap.", "The transition across r²SCAN's least direct gap, at a point near k = (0, 0.75, 0.5), is forbidden or nearly so: its Kane energy 2|p|²/m is under 0.01 eV. No transition at that point up to 3.0 eV higher has a mean Kane energy of 1 eV.", "Some polarisation reaches 1 per μm at 2.37 eV, and at 3.31 eV all of them do, a spread of 0.93 eV. By axis, it is first reached at 3.24 eV along a, 2.74 eV along b and 2.37 eV along c.", "Up to 9 eV, the mean ε₂, smoothed, has peaks of 2.2 at 2.8 eV and 10 at 5.3 eV.", "The mean index rises by 0.2830 from 656 to 486 nm, for an Abbe number of 6.9, which doesn't count, since the crystal absorbs at or near those wavelengths.", "Sunlight (AM1.5G) offers 11.1 mA/cm² above the band gap of 2.17 eV, of which a film 500 nm thick on a mirror, with no reflection at its front, absorbs 7.2. With only the radiative loss of a perfect absorber with that gap, a film's efficiency would be 12.3%. That is as uncertain as the absorption near the edge.", "The shift exceeds the gap that it corrects, so the strength of the absorption near the edge is uncertain. If p, d or f levels of Pt form a band edge, spin–orbit coupling mixes them, which can brighten a weak or forbidden transition, though not one that parity forbids, and can shrink the spread between polarisations.", "The remaining notes are on the crystal's structure and ground state.", "In our tests on compounds of Rh, Ir, Pd, Pt or Au with oxygen or a halogen, so narrow a gap in r²SCAN was typically 45 to 65% narrower than HSE06's, which may itself be too wide."]}, "run_times": {"this_property": ["HSE06 single point with band energies (10 atoms, 150 k-points, bands at 6 k-points): 16 s on 16 vCPUs (AMD EPYC).", "r²SCAN single point with independent-particle optics, 2 runs (10 atoms, 288 k-points): 22 s (1 k-point for the optics, 28 empty bands) and 3.1 min (42 empty bands) on 4 vCPUs (AMD EPYC).", "Together these used 18 vCPU-minutes."]}}